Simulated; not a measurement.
{"formula": "Li3Mg5GeSb3", "space_group": "R3m", "property": "spin–orbit splittings at the band edges", "method": {"name": "r²SCAN with spin–orbit coupling", "program": "dft", "known_error": "In our tests on 11 semiconductors with no atom heavier than tellurium, r²SCAN's split-off energies were typically 5% under the measured ones (in Carrier and Wei, arXiv:cond-mat/0403409), while its gaps are usually too narrow, and its spin splittings have had only one test against measurement (Sakano et al., arXiv:1205.3005)."}, "notes": ["The bands, and so the gap, were made self-consistent with spin–orbit coupling, with no atom moved.", "Coordinates of k are in the reciprocal axes of the conventional cell.", "The remaining notes are on the crystal's structure and ground state.", "With spin–orbit coupling a gap in r²SCAN is usually too narrow, so it needn't be nearer the real one than the gap without."], "caution": "The crystal's structure or ground state is in some doubt; see the notes after the results.", "values": {"r²SCAN_gap_without_the_coupling_eV": 1.06, "r²SCAN_gap_with_the_coupling_eV": 0.95, "valence_top_at": "Γ", "conduction_bottom_at": "zone-boundary point k = (0, 0.5, 1)", "valence_spin_splitting_meV": 0, "valence_spin_splitting_coefficient_α_eV_Å": "under 0.05", "conduction_spin_splitting_meV": 0, "conduction_spin_splitting_coefficient_α_eV_Å": "under 0.05"}, "structure": {"cell": {"a": 4.631, "c": 45.685}, "sites": [["Li", "3a", 0, 0, 0], ["Li", "3a", 0, 0, 0.2479], ["Li", "3a", 0, 0, 0.4966], ["Mg", "3a", 0, 0, 0.1192], ["Mg", "3a", 0, 0, 0.373], ["Mg", "3a", 0, 0, 0.6229], ["Mg", "3a", 0, 0, 0.7439], ["Mg", "3a", 0, 0, 0.8721], ["Ge", "3a", 0, 0, 0.0598], ["Sb", "3a", 0, 0, 0.3103], ["Sb", "3a", 0, 0, 0.5595], ["Sb", "3a", 0, 0, 0.8088]], "relaxed_in": "r²SCAN", "starting_structure": "a calculated one, made by putting other elements into a structure from the Materials Project or the Crystallography Open Database and relaxing it with the learned potential PET-OMat"}, "ground_state": {"method": "r²SCAN", "program": "dft", "energy_above_hull_meV_per_atom": 15, "magnetic_order": "none"}, "notes_on_the_results": {"notes": ["Without the coupling, the valence edge at Γ has three levels within 109 meV. With it, the second pair of levels there lies 42 meV lower than the first, and the third 337 meV lower. The closest fit to one threefold level has a split-off energy of 301 meV. That doesn't count as a value, since without the coupling another level lies 397 meV lower, and the coupling here may be strong enough to mingle the two.", "Without the coupling, the conduction edge isn't a threefold level that lies clear of the other bands, so it gets no split-off energy.", "Spins at the valence edge: the band's two branches lie within 1 meV of each other. Near Γ they have no splitting that is linear in k, or one with a coefficient under 0.05 eV Å.", "Spins at the conduction edge: the band's two branches lie within 1 meV of each other. Near the zone-boundary point k = (0, 0.5, 1) they have no splitting that is linear in k, or one with a coefficient under 0.05 eV Å. The fit gives about 0.005, which is too small to be resolved here.", "The remaining notes are on the crystal's structure and ground state.", "Without spin–orbit coupling, a narrow gap in r²SCAN of a compound of Sb, Te, Hg or Tl can be too wide as well as too narrow."]}, "run_times": {"this_property": ["r²SCAN+SOC single point with band energies (12 atoms, 49 k-points, with a search for the band edges over many further k-points): 56 s on 16 vCPUs (Intel Xeon)."]}}